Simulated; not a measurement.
{"formula": "NH4BPO4F", "space_group": "P2_13", "property": "vacancy", "of": {"defect": "H vacancy", "site": ["H", "4a", 0.1959, 0.1959, 0.1959], "charge": 0}, "method": {"name": "r²SCAN supercell, relaxed in a fixed cell", "program": "dft", "known_error": "In 25 pure metals the vacancy's energy was 0.3 eV from the measured one on average and up to 1.1 eV off, and five vacancies other than O's in compounds with a gap were 0.2 to 1.1 eV too low; no alloy or metallic compound was checked, and of magnetic compounds only two oxides, whose O vacancies were 0.3 and 0.9 eV too high."}, "notes": ["It is in a supercell of 96 atoms that repeats every 10.8 Å.", "In the compound the chemical potential of H is at most its element's, and wherever it is lower, the vacancy costs less by as much.", "Only the neutral defect was calculated, though in a crystal with a gap a charged one may cost less.", "An element's sites are numbered in the order in which the structure lists them.", "The remaining notes are on the crystal's structure and ground state.", "The gap in r²SCAN is typically 20 to 30% too narrow, by our tests."], "values": {"formation_energy_with_its_atom_put_in_its_element_eV": 2.98, "the_same_with_no_atom_moved_eV": 3.45, "element_as": "H₂ molecules", "change_of_net_moment_muB": 1.0}, "structure": {"cell": {"a": 7.619}, "sites": [["N", "4a", 0.1187, 0.1187, 0.1187], ["H", "4a", 0.1959, 0.1959, 0.1959], ["H", "12b", -0.0104, 0.151, 0.1424], ["B", "4a", 0.3828, 0.3828, 0.3828], ["P", "4a", 0.8524, 0.8524, 0.8524], ["O", "4a", 0.7391, 0.7391, 0.7391], ["O", "12b", 0.0475, 0.7949, 0.8643], ["F", "4a", 0.4888, 0.4888, 0.4888]], "relaxed_in": "r²SCAN", "starting_structure": "a measured one from the Crystallography Open Database"}, "ground_state": {"method": "r²SCAN", "program": "dft", "energy_above_hull_meV_per_atom": 0, "magnetic_order": "none"}, "notes_on_the_results": {"notes": ["Of the sites that DFT relaxed, the cheapest is H1.", "Relaxing moves the nearest atom, N, by 0.16 Å outwards.", "The crystal's gap in r²SCAN is 6.62 eV, and the vacancy leaves 1.0 empty states in it, about 1.7 eV above the valence band.", "A learned potential (PET-OMat) gave DFT its first guess, and found no other low minimum by pushing the atoms around this vacancy. H2 doesn't count, since on relaxing a neighbour moves into the vacancy."]}, "run_times": {"this_property": ["The learned potential PET-OMat, relaxations of a supercell with a vacancy (95 atoms, 2 defect positions): 6.1 min on 16 vCPUs (Intel Xeon).", "r²SCAN relaxation in a fixed cell, 7 runs (2×2×2 k-mesh): from 16 s (96 atoms, 7 steps) to 55 s (95 atoms, 17 steps) on 16 vCPUs (AMD EPYC), summing to 4.0 min.", "r²SCAN single point, 9 runs (95 atoms, spin-polarised): from 13 s to 25 s (both of those: 2×2×2 k-mesh) on 16 vCPUs (AMD EPYC), summing to 2.9 min.", "r²SCAN single point, 2 runs (48 atoms): 11 s (16 k-points) and 13 s (32 k-points) on 4 vCPUs (AMD EPYC).", "Together these used 3.5 vCPU-hours.", "Its runs, timed or not, include those on the perfect crystal, but not any shared ones behind its element's energy."]}}